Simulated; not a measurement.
{"material": "P6₃mc BeO(10-10) on I4₁/amd Mo₂N(100)", "what": "A dielectric film's permittivity, and the inverse capacitance of its ideal interface, calculated in r²SCAN+rVV10", "check_against_measurements": "The interface capacitance from this method failed its check against measurements, so it is only an ideal, abrupt interface's and shouldn't be taken for a real device's. On six measured capacitors it did worse than guessing, being about 60 m²/F too low for two of amorphous Al₂O₃, for which sapphire stood in, and from 7 too low to 9 too high for the others. The permittivities were far better than guessing, but also missed the bars that were set beforehand: the static one through a few crystals with soft modes, and the electronic one narrowly.", "cell": {"method": "Both lattices are from r²SCAN+rVV10 in VASP, and the electrode is strained to fit the film. This is the pair's smallest fit, whose faces needn't be those that would grow. The learned potential PET-MAD, with D3's dispersion, relaxed 32 placings and chose the endings and how the two lie. r²SCAN+rVV10 in our DFT code then relaxed the stack to 0.01 eV/Å, within any symmetry that it nearly had, and with the electrode's last 3 Å held where that potential left it. The DFT runs have no spin. It wasn't searched for unstable modes, and nothing tests whether the two would react.", "film": {"bulk_lattice_lengths_A": [2.689, 2.689, 4.366], "atoms": 120, "thickness_between_outer_atoms_A": 21.7, "plane_at_the_interface_before_relaxing": "3 Be and 3 O"}, "electrode": {"bulk_lattice_lengths_A": [4.255, 4.255, 7.913], "atoms": 30, "thickness_between_outer_atoms_A": 9.1, "plane_at_the_interface_before_relaxing": "4 Mo and 2 N", "strain_in_the_plane": "+2.6% and +1.9%"}, "shortest_distance_across": "1.80 Å, from the electrode's N to the film's Be"}, "definitions": "The permittivity is along the film's normal. For a film of thickness t, 1/C per area is t/(ε ε₀) plus this one interface's inverse capacitance, and a capacitor's other interface adds its own. t counts from where the film would begin if all its atoms had the density of its middle, and each Å by which that plane is moved into the film adds 11.29/ε m²/F. A negative value only means that the film acts thinner than t. The added oxide thickness is the same quantity in Å of SiO₂. The electrode's imperfect screening is included. A small part of that, the Fermi level's rise within its bands, was worked out from its levels outside the program. Here t counts from 1.01 Å above the electrode's highest atom. Our DFT code's own output counts t from the input's dielectric_boundary, midway between the two sides, and lacks that small part, so it prints another value.", "with_relaxed_ions": {"method": "r²SCAN+rVV10, on 6×3 k-points with 0.15 eV of Gaussian smearing. A charged sheet over the film draws in 3×10¹² electrons per cm², and the values come from a straight line through the potential's change in the film. The ions relax in its field, at 0 K, with the film free along its normal and in shear but clamped in its plane. Constant forces cancel those that the first relaxation left.", "program": "Our DFT code (PAW, 500 eV)", "known_error": "The permittivity was a median of 4% from measurements at room temperature, on 39 crystals, but four of the five measured above 30 came out 18 to 110% too high. The inverse capacitance failed its check, and in trials on about 40 stacks a thicker film, a tighter relaxation or an electrode's finer k-mesh moved it by up to 0.8 m²/F, but for one that then fell into another structure.", "errors_from_the_lines_bend_and_any_leak_alone": {"permittivity": 0.03, "inverse_capacitance_m2_per_F": 0.09}, "static_permittivity": 6.71, "inverse_interface_capacitance_m2_per_F": -1.6, "added_oxide_thickness_A": -0.5}, "with_frozen_ions": {"method": "r²SCAN+rVV10, on 6×3 k-points with 0.15 eV of Gaussian smearing. A charged sheet over the film draws in 3×10¹² electrons per cm², and the values come from a straight line through the potential's change in the film. The ions are frozen.", "program": "Our DFT code (PAW, 500 eV)", "known_error": "The permittivity was 5% too high on average, against 36 measured crystals. This inverse capacitance wasn't compared with measurements. A k-mesh twice as fine moved it by up to 0.3 m²/F on ten electrodes. VASP repeated it within 0.5 on five of the six stacks that had a value in both codes.", "errors_from_the_lines_bend_and_any_leak_alone": {"permittivity": 0.003, "inverse_capacitance_m2_per_F": 0.05}, "electronic_permittivity": 2.95, "inverse_interface_capacitance_m2_per_F": 0.2, "added_oxide_thickness_A": 0.1}, "bulk_crystal": {"method": "The dielectric response of the film's bulk crystal in r²SCAN+rVV10, along the film's normal, at 0 K and in a fixed cell", "program": "our DFT code", "known_error": "Against measurements, the electronic value was 5% too high on average (41 crystals). The static one was a median of 5% off (43), but up to 60% too high where a mode is soft, and over three times too high in rutile.", "pressure_at_this_lattice_GPa": -0.4, "static_permittivity": 6.71, "electronic_permittivity": 2.95}, "structure": {"about": "As relaxed above. The first 120 atoms are the film's.", "cell_in_the_plane_A": [[0.0, 4.366], [-8.066, 0.0]], "symbols": "Be O Be O Be O Be O Be O Be O Be O Be O Be O Be O Be O Be O Be O Be O Be O Be O Be O Be O Be O Be O Be O Be O Be O Be O Be O Be O Be O Be O Be O Be O Be O Be O Be O Be O Be O Be O Be O Be O Be O Be O Be O Be O Be O Be O Be O Be O Be O Be O Be O Be O Be O Be O Be O Be O Be O Be O Be O Be O Be O Be O Mo Mo Mo Mo N N Mo Mo Mo Mo N N Mo Mo Mo Mo N N Mo Mo Mo Mo N N Mo Mo Mo Mo N N", "positions_A": "-3.54 4.29 38.33; -3.54 2.81 38.55; -2.19 2.26 37.92; -2.19 0.60 37.85; -2.19 4.42 36.22; -2.19 2.79 36.25; -3.54 2.27 35.50; -3.54 0.61 35.49; -3.54 4.44 33.93; -3.54 2.79 33.93; -2.19 2.26 33.16; -2.19 0.61 33.16; -2.19 4.44 31.61; -2.19 2.79 31.61; -3.54 2.26 30.83; -3.54 0.61 30.83; -3.54 4.44 29.28; -3.54 2.79 29.28; -2.19 2.26 28.51; -2.19 0.61 28.51; -2.19 4.44 26.95; -2.19 2.79 26.95; -3.53 2.26 26.18; -3.53 0.61 26.18; -3.53 4.44 24.63; -3.53 2.79 24.63; -2.19 2.26 23.85; -2.19 0.61 23.85; -2.19 4.44 22.30; -2.19 2.79 22.30; -3.54 2.26 21.53; -3.54 0.61 21.53; -3.55 4.45 19.97; -3.56 2.79 19.97; -4.88 2.25 19.16; -4.87 0.61 19.14; -2.16 4.44 17.67; -2.20 2.80 17.67; -3.49 2.20 16.92; -3.46 0.62 16.87; -0.85 4.29 38.33; -0.85 2.81 38.55; 0.50 2.26 37.92; 0.50 0.60 37.85; 0.50 4.42 36.22; 0.50 2.79 36.25; -0.85 2.27 35.50; -0.85 0.61 35.49; -0.85 4.44 33.93; -0.85 2.79 33.93; 0.50 2.26 33.16; 0.50 0.61 33.16; 0.50 4.44 31.61; 0.50 2.79 31.61; -0.85 2.26 30.83; -0.85 0.61 30.83; -0.85 4.44 29.28; -0.85 2.79 29.28; 0.50 2.26 28.51; 0.50 0.61 28.51; 0.50 4.44 26.95; 0.50 2.79 26.95; -0.85 2.26 26.18; -0.85 0.61 26.18; -0.84 4.44 24.63; -0.84 2.79 24.62; 0.50 2.26 23.85; 0.50 0.61 23.85; 0.51 4.44 22.30; 0.51 2.79 22.30; -0.84 2.26 21.53; -0.84 0.61 21.54; -0.84 0.08 19.98; -0.84 2.79 19.98; -2.21 2.25 19.25; -2.20 0.61 19.25; 0.50 0.09 17.64; 0.50 2.81 17.66; -0.85 2.15 17.20; -0.84 0.65 17.08; -6.23 4.29 38.33; -6.23 2.81 38.55; -4.88 2.26 37.92; -4.88 0.60 37.85; -4.88 4.42 36.22; -4.88 2.79 36.25; -6.23 2.27 35.50; -6.23 0.61 35.49; -6.23 4.44 33.93; -6.23 2.79 33.93; -4.88 2.26 33.16; -4.88 0.61 33.16; -4.88 4.44 31.61; -4.88 2.79 31.61; -6.22 2.26 30.83; -6.22 0.61 30.83; -6.22 4.44 29.28; -6.22 2.79 29.28; -4.88 2.26 28.51; -4.88 0.61 28.51; -4.88 4.44 26.96; -4.88 2.79 26.96; -6.22 2.26 26.18; -6.22 0.61 26.18; -6.22 4.44 24.63; -6.22 2.79 24.63; -4.88 2.26 23.86; -4.88 0.61 23.86; -4.88 4.44 22.31; -4.88 2.79 22.31; -6.21 2.26 21.52; -6.21 0.61 21.52; -6.20 0.08 19.96; -6.20 2.80 19.96; -7.54 2.25 19.24; -7.54 0.62 19.24; -4.88 0.09 17.52; -4.87 2.80 17.53; -6.28 2.26 16.81; -6.26 0.64 16.83; -0.43 2.80 6.26; -6.62 0.61 6.26; -2.67 0.62 6.34; -4.38 2.78 6.34; -0.67 0.60 6.00; -6.39 2.79 6.00; -4.76 0.60 8.28; -2.29 2.79 8.28; -6.62 2.81 8.21; -0.43 0.58 8.20; -4.47 2.79 8.31; -2.58 0.60 8.31; -0.65 2.79 10.35; -6.49 0.60 10.37; -2.63 0.61 10.42; -4.49 2.78 10.37; -0.53 0.61 10.29; -6.59 2.79 10.40; -4.72 0.59 12.49; -2.34 2.78 12.39; -6.63 2.78 12.47; -0.43 0.60 12.47; -4.46 2.83 12.44; -2.57 0.61 12.57; -0.44 2.82 14.35; -6.57 0.52 14.57; -3.04 0.69 14.67; -4.58 2.76 14.40; -0.67 0.59 14.49; -6.49 2.72 15.08"}, "run_times": ["structure search with the learned potential PET-MAD and D3 (150 atoms): 424 s on 16 vCPUs (AMD EPYC).", "r²SCAN+rVV10 relaxation of the stack in our DFT code (150 atoms): 369 s on 32 vCPUs (AMD EPYC).", "r²SCAN+rVV10 gating of the stack with frozen ions in our DFT code (150 atoms): 431 s on 16 vCPUs (AMD EPYC).", "r²SCAN+rVV10 gating of the stack with relaxed ions in our DFT code (150 atoms): 1,152 s on 32 vCPUs (AMD EPYC).", "r²SCAN+rVV10 dielectric response of the bulk crystal in our DFT code (4 atoms): 13 s on 16 vCPUs (AMD EPYC)."]}